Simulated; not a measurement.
{"formula": "C12H8Br2O4S2", "space_group": "C2/c", "property": "Bader charges", "method": {"name": "r²SCAN+rVV10, with Bader's analysis of the density", "program": "our DFT code", "known_error": "In our tests on over 100 crystals, our DFT code's and VASP's mean charges of an element differed by 0.01 e in the median, and by about 0.3 e at most, in perchlorates, where our DFT code's match a calculation with all the electrons."}, "notes": ["Sites are numbered by element in the order of the structure's list, and are given only where an element's atoms differ by 0.05 e or more.", "A Bader charge is not an oxidation state: in a salt it's usually smaller, and in an alloy it also counts how the atoms share the space.", "Our own script averages the atoms' charges, and gives any maximum of the density on a bond between two like atoms of a non-metal or metalloid to those atoms.", "The remaining notes are on the crystal's structure and ground state.", "In a crystal of molecules, the gap in r²SCAN+rVV10 was typically 35 to 45% narrower than by G₀W₀ in our tests."], "values": {"mean_charges_e": {"C": 0.28, "H": 0.07, "O": -1.14, "S": 0.32, "Br": -0.01}, "charges_of_unlike_sites_e": {"C1": -0.13, "C2": 0.59, "C3": 0.44, "C4": 0.62, "C5": -0.27, "C6": 0.46}, "mean_basin_volumes_Å3": {"C": 8.5, "H": 6.6, "O": 14.3, "S": 24.0, "Br": 32.9}}, "structure": {"cell": {"a": 19.172, "b": 5.086, "c": 15.722, "beta": 120.4}, "sites": [["C", "8f", 0.0305, 0.0958, 0.0109], ["C", "8f", 0.0713, 0.1437, 0.9611], ["C", "8f", 0.1236, 0.0366, 0.8616], ["C", "8f", 0.1304, 0.3454, 0.0033], ["C", "8f", 0.135, 0.4467, 0.0866], ["C", "8f", 0.1484, 0.3204, 0.8685], ["H", "8f", 0.0976, 0.4401, 0.8146], ["H", "8f", 0.1023, 0.038, 0.2876], ["H", "8f", 0.1738, 0.0827, 0.4161], ["H", "8f", 0.199, 0.3388, 0.8557], ["O", "8f", 0.0564, 0.0118, 0.8785], ["O", "8f", 0.1763, 0.4255, 0.9656], ["S", "8f", 0.066, 0.3056, 0.1119], ["Br", "8f", 0.2024, 0.2816, 0.6646]], "relaxed_in": "r²SCAN+rVV10", "starting_structure": "a measured one from the Crystallography Open Database"}, "ground_state": {"method": "r²SCAN+rVV10", "program": "our DFT code", "energy_above_hull_meV_per_atom": 347, "magnetic_order": "none"}, "run_times": {"this_property": ["Our DFT code, r²SCAN+rVV10 single point with Bader charges (56 atoms, 81 k-points): 40 s on 16 vCPUs (AMD EPYC)."]}}